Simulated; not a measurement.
{"step": "CH3C(C)CH* → CH3CC* + CH*", "face": "γ-TiAl(110)", "about": "Part of a network of reactions for the thermal atomic layer deposition of TiAl on itself. The slab was cut from the crystal at rev-vdW-DF2's lattice (a = 2.808, c = 4.064 Å), and is 8.4 Å thick, with its lowest 57% of atoms held and Al outermost. Its indices are those of the usual four-atom cell, whose a is √2 times that one. In rev-vdW-DF2 it had the lowest surface energy, by only 1 to 3%, of 8 endings of 5 low-index faces that aren't polar, each in its smallest cell, at chemical potentials midway between those of the film's equilibria with its two neighbouring solids. In rev-vdW-DF2's tests of this slab with Cl, CO and an adatom, a finer k-mesh than the energies' moved an energy of adsorption by up to 0.02 eV (1.3%), a wider cell (where the site was the same) by 0.02 eV (1.4%), and more held layers by 0.09 eV (6.0%), where the percentages are of those energies' mean size. The film is taken to be this form of the crystal, though it may grow in another, or be amorphous. The clean slab has no moment in rev-vdW-DF2, but r²SCAN+rVV10 has a magnetic state that is 5 meV an atom lower, which isn't used.", "method": "Plane-wave PAW DFT in our DFT code. rev-vdW-DF2 made the structures and vibrations, from starts that learned potentials proposed, and r²SCAN+rVV10, optB88-vdW and RPBE are single points on those structures. optB88-vdW is close kin to rev-vdW-DF2, so their agreement shows little, and RPBE has no dispersion, so it binds large fragments too weakly. A star marks what is adsorbed. Each fragment is alone in its cell on a clean face, where a film that grows is crowded and rough. Energies are electronic, with no zero-point energy unless they say so. The slab is Al48Ti36, with its lowest 48 atoms held, in a cell of 1.37 nm² by 25 Å, with a dipole correction. Its k-mesh is 2×2 shifted for structures and 3×3 for energies, which are extrapolated from a Gaussian smearing of 0.2 eV. Each energy had a search for lower electronic states. rev-vdW-DF2's also tested for a magnet, and the other methods have spin only where it found one. Wavenumbers are with the slab held still, so by the reduced mass the stretch of a bond to one of its atoms is too low, by up to about half where that atom is much the lighter. Reactants and products are each at their lowest found, and apart, from runs that aren't among those timed here. Atoms count as bonded within 1.22 times the sum of their covalent radii plus 0.1 Å, and hollows of different stacking aren't told apart.", "search": "The learned potential PET-MAD began 18 scans and 40 guesses with the bonds half made, and refined the lowest, which it also tried at 24 other places. Another learned potential climbed from 32 copies of the lowest tops. DFT tried 1 of the lowest paths, and a lower one may exist. Moves between sites and conformers are taken to be faster than the step. One calculator jumped between all these structures, which is the likely cause of any warning on its trajectory's energy.", "known_errors": ["Against 15 barriers of small molecules on Ru, Rh, Ir and NiAl, derived from measurements (three are those of functionals that match molecular beams, one of them RPBE), the mean absolute error was 0.41 eV (46% of the mean size) in rev-vdW-DF2, 0.50 (55%) in r²SCAN+rVV10, 0.35 (39%) in optB88-vdW and 0.16 (18%) in RPBE. On average rev-vdW-DF2 put the 7 from the gas 0.56 eV (77%) too low, the 5 splittings on the surface 0.29 eV (31%) too low and the 3 recombinations 0.28 eV (22%) too high. In rev-vdW-DF2, 29 differences between them of over 0.2 eV (0.87 on average) were 58% off, and 86% had the right sign. So rev-vdW-DF2 missed our pass mark (0.2 eV and 25%, with differences under 50% off and 85% right in sign). RPBE met it. Trends between faces are barely tested. No measured case had a halogen, a precursor or a large ligand, or was on Mo or a silicide.", "A random 162 steps were searched again on PET-MAD alone, about three times as hard and from another seed. In rev-vdW-DF2 its top was over 0.1 eV lower (about 14% of a typical barrier) in 24, and that much higher in 11. Only 10 of the lower ones were converged saddles that lead to the products, and those were at most 0.5 eV lower.", "As a test of the program alone, VASP made r²SCAN+rVV10 single points on the same structures for 1099 steps of smaller fragments without spin. Its barriers differed from our DFT code's by a mean 0.004 eV (0.6% of their mean size), and by at most 0.03."], "outcome": "The top is a saddle that was converged on DFT's forces, with a negative curvature along its mode. DFT relaxations from its two sides gave the structures before and after it. Those could stop at 0.05 eV/Å, so either may be a shelf and no true minimum.", "top_above_the_reactants_eV": {"rev-vdW-DF2": 0.47, "r²SCAN+rVV10": 0.48, "optB88-vdW": 0.52, "RPBE": 0.76, "range": "0.29 eV, 52% of their mean size (0.05 eV without RPBE)"}, "reaction_energy_eV": {"rev-vdW-DF2": -0.42, "r²SCAN+rVV10": -0.48, "optB88-vdW": -0.39, "RPBE": -0.18, "range": "0.30 eV, 82% of their mean size (0.09 eV without RPBE)", "signs": "agree"}, "rates": {"about": "By transition-state theory, at kT/h over the highest in free energy of the top and the two sides, with no tunnelling, diffusion or count of equivalent paths. Where two fragments meet, a constant is per site, and is to be multiplied by both coverages. The adsorbate's atoms vibrate harmonically on a rigid slab, with imaginary modes and those under 50 cm⁻¹ raised to that, which understates the entropy of what is loosely bound.", "°C": [200, 300, 400], "forward": {"rev-vdW-DF2_zero_point_change_to_the_top_eV": -0.08, "rev-vdW-DF2_prefactor_over_the_top_at_300_°C_per_s": "2.1e+12", "log10_rate_constant_per_s": {"rev-vdW-DF2": [8.1, 8.9, 9.4], "r²SCAN+rVV10": [8.0, 8.8, 9.3], "optB88-vdW": [7.5, 8.4, 9.0], "RPBE": [5.0, 6.3, 7.3], "range": [3.1, 2.6, 2.1], "range_without_RPBE": [0.6, 0.5, 0.4]}}, "backward": {"rev-vdW-DF2_zero_point_change_to_the_top_eV": 0.02, "rev-vdW-DF2_prefactor_over_the_top_at_300_°C_per_s": "3.1e+12", "log10_rate_constant_per_s": {"rev-vdW-DF2": [2.9, 4.6, 5.7], "r²SCAN+rVV10": [2.0, 3.8, 5.1], "optB88-vdW": [2.5, 4.3, 5.5], "RPBE": [2.3, 4.1, 5.3], "range": [0.9, 0.8, 0.6], "range_without_RPBE": [0.9, 0.8, 0.6]}}}, "in_rev-vdW-DF2": {"apart": {"CH3C(C)CH*": "C to 2 Al and 2 Ti; C to 1 Al; C to 2 Al", "CH*": "C to 2 Al and 2 Ti", "CH3CC*": "C to 2 Al and 2 Ti; C to 2 Al and 1 Ti"}, "along_the_path": {"before": {"eV_against_the_top_on_the_structures_mesh": -0.47, "parting_C2–C3_Å": 1.48, "bonded": "C to 2 Al and 2 Ti (×2)"}, "top": {"eV_against_the_top_on_the_structures_mesh": 0.0, "parting_C2–C3_Å": 2.03, "bonded": "C to 2 Al and 2 Ti (×2); C to 1 Al and 1 Ti"}, "after": {"eV_against_the_top_on_the_structures_mesh": -0.37, "parting_C2–C3_Å": 2.9, "bonded": "C to 2 Al and 2 Ti (×2); C to 1 Al"}}, "at_the_top": {"bonds_to_the_slab_Å": {"C1–Ti(s)": [2.01, 2.16], "C1–Al(s)": [2.14, 2.14], "C2–Al(s)": [2.08], "C2–Ti(s)": [2.44], "C3–Al(s)": [2.11, 2.12], "C3–Ti(s)": [2.15, 2.25]}, "own_bonds_Å": {"C1–C2": 1.41, "C3–H4": 1.1, "C2–C5": 1.51, "C5–H6": 1.11, "C5–H7": 1.1, "C5–H8": 1.1}, "bader_charge_e": -3.68, "bader_charges_e": {"C1": -1.51, "C2": -0.67, "C3": -1.6, "H4": 0.05, "C5": 0.05, "H6": -0.01, "H7": 0.02, "H8": -0.0}, "work_function_eV": {"clean": 4.29, "with_it": 3.98}, "d_band_centre_of_the_bonded_atoms_when_clean_eV": 1.13, "largest_move_of_a_slab_atom_Å": 0.19, "wavenumbers_cm-1": "370i 127 174 251 276 347 384 447 490 519 546 673 886 902 985 1025 1257 1346 1419 1426 2873 2962 2995 3010", "structure_Å": "C1 0.00 0.00 0.19; C2 -0.56 1.02 0.99; C3 0.03 2.87 0.40; H4 0.06 3.23 1.43; C5 -0.28 1.15 2.47; H6 0.79 1.34 2.66; H7 -0.55 0.20 2.97; H8 -0.86 1.95 2.95; Ti(s) 0.02 -1.36 -1.28; Ti(s) 0.09 1.55 -1.30; Al(s) -2.14 0.00 0.12; Al(s) 2.14 -0.03 0.05; Ti(s) 0.02 4.28 -1.36; Al(s) -2.05 2.91 0.04; Al(s) 2.12 2.91 0.07"}}, "run_times": ["a search for a fragment's poses with the learned potential PET-MAD (92 atoms): 584 s on 16 vCPUs (Intel Xeon).", "a search for a step's saddles with the learned potential PET-MAD (92 atoms): 1,496 s on 16 vCPUs (Intel Xeon).", "rev-vdW-DF2 search for a saddle and its ends in our DFT code, with the learned potential PET-MAD choosing the steps (92 atoms): 692 s on 16 vCPUs (Intel Xeon).", "rev-vdW-DF2 relaxation of a slab in our DFT code (84 atoms): 24 s on 16 vCPUs (AMD EPYC).", "rev-vdW-DF2 single point on a slab in our DFT code, with a search for lower electronic states, 3 runs (84 to 92 atoms): 22 to 957 s each on 16 vCPUs (AMD EPYC, Intel Xeon).", "r²SCAN+rVV10 single point on a slab in our DFT code, with a search for lower electronic states, 2 runs (84 to 92 atoms): 85 to 143 s each on 16 vCPUs (AMD EPYC).", "optB88-vdW single point on a slab in our DFT code, with a search for lower electronic states, 2 runs (84 to 92 atoms): 35 to 77 s each on 16 vCPUs (AMD EPYC, Intel Xeon).", "RPBE single point on a slab in our DFT code, with a search for lower electronic states, 2 runs (84 to 92 atoms): 26 to 54 s each on 16 vCPUs (AMD EPYC, Intel Xeon).", "searches for saddles and their ends with a learned potential, and not DFT (92 atoms): 43 s on one shared H100.", "rev-vdW-DF2 force constants of an adsorbate by finite differences in our DFT code, 2 runs (92 atoms): 484 to 695 s each on 16 vCPUs (Intel Xeon)."]}